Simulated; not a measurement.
{"formula": "SbSe2", "space_group": "R-3m", "property": "relaxed structure and formation energy", "method": {"name": "r²SCAN+rVV10", "program": "dft", "known_error": "On layered crystals in our tests, it missed measured formation enthalpies by 0.08 eV per atom and volumes by 1.9% on average. Its competing phases and elements may have used one too. Put on one zero, their energies agreed within 0.13 meV per atom in nine of ten, but about one magnetic run in fifty ended in another state."}, "notes": ["The values with spin–orbit coupling rest on a further run, with no atom moved. All the others leave it out.", "The hull is built from a list of measured and predicted phases of these elements, in the same method. Most of those were relaxed by a learned potential and then loosely by DFT, which in a few left the potential's cell as it was.", "The states at the Fermi level are averaged over about 0.1 eV.", "A label such as Sb1 counts that element's sites, in the structure's order.", "The formation energy is relative to rhombohedral Sb and trigonal Se."], "values": {"formation_energy_eV_per_atom": -0.181, "energy_above_hull_meV_per_atom": 62, "cohesive_energy_eV_per_atom": 2.91, "band_gap_eV": 0.0, "states_at_fermi_level_per_eV_per_atom": 0.63, "unenhanced_sommerfeld_coefficient_mJ_per_K2_per_mol_of_atoms": 1.49, "density_g_per_cm3": 5.8, "volume_Å3_per_atom": 26.69, "magnetic_order": "none", "formation_energy_with_spin_orbit_eV_per_atom": -0.173, "band_gap_with_spin_orbit_eV": 0.0, "states_at_fermi_level_with_spin_orbit_per_eV_per_atom": 0.63, "dimensions_of_bonding": 2, "is_polar": false, "nearest_neighbours_Å": {"Sb–Se": 2.77}, "neighbours": {"Sb1": "6 Se at 2.77 Å [SbSe₆ octahedron]", "Sb2": "6 Se at 2.78 Å [SbSe₆ octahedron]", "Se1": "3 Sb at 2.78 Å", "Se2": "3 Sb at 2.77 Å"}, "shortest_distances_of_other_pairs_Å": {"Sb–Sb": 3.84}, "lowest_mixture_of_other_formulas": [{"formula": "Sb2Se3", "space_group": "Pnma", "share_of_atoms": 0.833, "formation_energy_eV_per_atom": -0.289, "structure_is_from": "the Materials Project"}, {"formula": "Se", "share_of_atoms": 0.167}], "energy_above_that_mixture_meV_per_atom": 60}, "structure": {"cell": {"a": 3.844, "c": 37.536}, "sites": [["Sb", "3a", 0, 0, 0], ["Sb", "3b", 0, 0, 0.5], ["Se", "6c", 0, 0, 0.1222], ["Se", "6c", 0, 0, 0.2891]], "relaxed_in": "r²SCAN+rVV10", "before_relaxation": {"source": "a calculated one from the Alexandria database", "space_group": "R-3m", "cell": {"a": 3.882, "c": 41.122}, "sites": [["Sb", "3a", 0, 0, 0], ["Sb", "3b", 0, 0, 0.5], ["Se", "6c", 0, 0, 0.1259], ["Se", "6c", 0, 0, 0.2925]]}}, "notes_on_the_results": {"notes": ["DFT reaches this structure both by itself and after a learned potential has taken the relaxation's first steps. No distortion of lower symmetry was looked for, except any that an order of spins or orbitals brings, so the crystal may be unstable against one.", "Through its 6 Se, each Sb shares edges with 6 Sb.", "The strongest bonds, judged by their lengths, form layers, and the shortest contact between those is Se–Se at 3.67 Å.", "The crystal lies 62 meV per atom above another structure of this formula, one built by analogy with a form of BiSe₂, in space group C2/m. That structure has a formation energy of −0.242 eV per atom and 27.5 Å³ per atom, and is listed with 12 atoms in its primitive cell. On its own mesh of k-points, that structure's gap is 1.0 eV in r²SCAN+rVV10.", "No moments survive from a start with parallel spins. The first, coarse run had moments, which died in the relaxation."]}, "run_times": {"relaxation_and_ground_state": ["The learned potential PET-MAD, first guess at the structure, which DFT may not use (6 atoms): 14 s on 4 vCPUs (AMD EPYC).", "r²SCAN+rVV10 single point, 4 runs (6 atoms): from 8 s (256 k-points, light settings) to 11 s (256 k-points, spin-polarised, light settings) on 4 vCPUs (AMD EPYC), summing to 40 s.", "r²SCAN+rVV10 relaxation, 5 runs (6 atoms): from 12 s (100 k-points, spin-polarised, 6 steps) to 18 s (338 k-points, spin-polarised, 8 steps) on 16 vCPUs (AMD EPYC), summing to 72 s.", "r²SCAN+rVV10 relaxation (6 atoms, 98 k-points, 6 steps): 12 s on 4 vCPUs (AMD EPYC).", "r²SCAN+rVV10 single point with band energies (6 atoms, 338 k-points, bands at 160 k-points): 8 s on 16 vCPUs (AMD EPYC).", "r²SCAN+rVV10 single point with density of states (6 atoms, 128 k-points, 1,024-point k-mesh for the density of states): 11 s on 4 vCPUs (AMD EPYC).", "r²SCAN+rVV10+SOC single point with density of states (6 atoms, 128 k-points, 1,024-point k-mesh for the density of states): 17 s on 16 vCPUs (AMD EPYC).", "Together these used 31 vCPU-minutes."]}}